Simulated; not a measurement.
{"series": "Binding of L, with a charge of −2, to give Y(III) with 1 × L, at a net charge of +1", "what_changes": "the ligand L", "about": "These values are gathered from the members' own records, and the series may have further members that aren't given here. A pair of members is compared in the methods that have both. The methods disagree on it if two put it in opposite orders, each by more than any stated margin, and it's otherwise too close to tell if one is within that margin. Signs are counted likewise. A percentage is null where the mean size is within the margin. Agreement between methods doesn't show that they're right.", "quantities": [{"quantity": "log₁₀ K of binding, with 12 outer waters", "methods_and_checks": ["Single points in def2-TZVPD and SMD water, with any CCSD(T) in a local approximation (DLPNO) and near its basis limit, on B3LYP-D4's structures and vibrations of the lowest forms that a learned potential proposed, at 25 °C. Any CCSD(T) has ωB97M-V's outer waters. All methods share their arrangements, which scatter by about 6 kJ/mol a solute, so small differences between members may be chance. Against 553 binding constants that were measured, or follow from measured constants, ωB97M-V's values with 12 outer waters were 2.5 powers of ten off on average (50% of their mean size), with a mean error of +1.8. The other methods' average misses were: PBE0-D3(BJ) 3.3, r²SCAN-D4 2.9, CCSD(T) 2.5 (on 131). Between like-charged cases that differ only in the ion or the ligand, the 2741 changes were off by 67% of their measured mean size, and 92% of the 1754 of a power of ten or more had the right sign. Within one oxidation state, the 2708 changes were off by 67% of their measured mean size, and 92% of the 1736 of a power of ten or more had the right sign. The check of ωB97M-V, whose marks were 2 powers of ten, 50% and 85%, was missed."], "members": [{"member": "1-hydroxyethane-1,1-diphosphonate, as C₂H₆O₇P₂²⁻", "note": "[Y(H₂O)₈]³⁺ + C₂H₆O₇P₂²⁻ ⇌ [Y(C₂H₆O₇P₂)(H₂O)₆]⁺ + 2 H₂O.", "ωB97M-V": 8.2, "PBE0-D3(BJ)": 11.5, "r²SCAN-D4": 9.3}, {"member": "L-tartrate, as C₄H₄O₆²⁻", "note": "[Y(H₂O)₈]³⁺ + C₄H₄O₆²⁻ ⇌ [Y(C₄H₄O₆)(H₂O)₅]⁺ + 3 H₂O.", "ωB97M-V": 8.7, "PBE0-D3(BJ)": 11.2, "r²SCAN-D4": 9.6}, {"member": "catecholate, as C₆H₄O₂²⁻", "note": "[Y(H₂O)₈]³⁺ + C₆H₄O₂²⁻ ⇌ [Y(C₆H₄O₂)(H₂O)₆]⁺ + 2 H₂O.", "ωB97M-V": 17.3, "PBE0-D3(BJ)": 17.6, "r²SCAN-D4": 16.1}, {"member": "malonate, as C₃H₂O₄²⁻", "note": "[Y(H₂O)₈]³⁺ + C₃H₂O₄²⁻ ⇌ [Y(C₃H₂O₄)(H₂O)₅]⁺ + 3 H₂O.", "ωB97M-V": 7.7, "PBE0-D3(BJ)": 11.6, "r²SCAN-D4": 8.9, "CCSD(T)": 10.3}, {"member": "oxalate, as C₂O₄²⁻", "note": "[Y(H₂O)₈]³⁺ + C₂O₄²⁻ ⇌ [Y(C₂O₄)(H₂O)₇]⁺ + H₂O.", "ωB97M-V": 8.7, "PBE0-D3(BJ)": 7.1, "r²SCAN-D4": 8.3}, {"member": "phosphate, as HPO₄²⁻", "note": "[Y(H₂O)₈]³⁺ + HPO₄²⁻ ⇌ [Y(HPO₄)(H₂O)₇]⁺ + H₂O.", "ωB97M-V": 7.7, "PBE0-D3(BJ)": 9.3, "r²SCAN-D4": 8.6}, {"member": "sulfate, as SO₄²⁻", "note": "[Y(H₂O)₈]³⁺ + SO₄²⁻ ⇌ [Y(SO₄)(H₂O)₇]⁺ + H₂O.", "ωB97M-V": 5.3, "PBE0-D3(BJ)": 7.9, "r²SCAN-D4": 6.3, "CCSD(T)": 6.3}], "agreement": {"margin": 0.5, "all methods": {"on_each_member's_sign": {"agree": 7, "disagree": 0}, "on_each_pair's_order": {"agree": 11, "disagree": 3, "too_close_to_tell": 7}}, "PBE0-D3(BJ) against ωB97M-V": {"on_each_member's_sign": {"agree": 7, "disagree": 0}, "on_each_pair's_order": {"agree": 11, "disagree": 3, "too_close_to_tell": 7}, "mean_difference": 1.8, "mean_absolute_difference_as_percent_of_the_mean_size": 24.8, "mean_absolute_difference_in_changes_between_members_as_percent_of_their_mean_size": 60.3}, "r²SCAN-D4 against ωB97M-V": {"on_each_member's_sign": {"agree": 7, "disagree": 0}, "on_each_pair's_order": {"agree": 13, "disagree": 1, "too_close_to_tell": 7}, "mean_difference": 0.5, "mean_absolute_difference_as_percent_of_the_mean_size": 10.5, "mean_absolute_difference_in_changes_between_members_as_percent_of_their_mean_size": 26.4}, "CCSD(T) against ωB97M-V": {"on_each_member's_sign": {"agree": 2, "disagree": 0}, "on_each_pair's_order": {"agree": 1, "disagree": 0}, "mean_difference": 1.8, "mean_absolute_difference_as_percent_of_the_mean_size": 27.7, "mean_absolute_difference_in_changes_between_members_as_percent_of_their_mean_size": 66.7}}}, {"quantity": "log₁₀ K of binding, with no outer waters", "methods_and_checks": ["Single points in def2-TZVPD and SMD water, with any CCSD(T) in a local approximation (DLPNO) and near its basis limit, on B3LYP-D4's structures and vibrations of the lowest forms that a learned potential proposed, at 25 °C. Each species' form was chosen by ωB97M-V, allowing for outer waters, and so needn't be its lowest without them, or in another method. Against 553 binding constants that were measured, or follow from measured constants, ωB97M-V's values with no outer waters were 9.3 powers of ten off on average (185% of their mean size), with a mean error of +9.3. The other methods' average misses were: PBE0-D3(BJ) 10.0, r²SCAN-D4 10.1, LC-ωPBE-D3(BJ) 10.4, CCSD(T) 9.1 (on 188). Between like-charged cases that differ only in the ion or the ligand, the 2741 changes were off by 121% of their measured mean size, and 93% of the 1754 of a power of ten or more had the right sign. Within one oxidation state, the 2708 changes were off by 120% of their measured mean size, and 93% of the 1736 of a power of ten or more had the right sign. The check of ωB97M-V, whose marks were 2 powers of ten, 50% and 85%, was missed."], "members": [{"member": "1-hydroxyethane-1,1-diphosphonate, as C₂H₆O₇P₂²⁻", "note": "[Y(H₂O)₈]³⁺ + C₂H₆O₇P₂²⁻ ⇌ [Y(C₂H₆O₇P₂)(H₂O)₇]⁺ + H₂O.", "ωB97M-V": 14.9, "PBE0-D3(BJ)": 15.3, "r²SCAN-D4": 15.2, "LC-ωPBE-D3(BJ)": 14.9}, {"member": "L-tartrate, as C₄H₄O₆²⁻", "note": "[Y(H₂O)₈]³⁺ + C₄H₄O₆²⁻ ⇌ [Y(C₄H₄O₆)(H₂O)₅]⁺ + 3 H₂O.", "ωB97M-V": 12.6, "PBE0-D3(BJ)": 12.5, "r²SCAN-D4": 11.8, "LC-ωPBE-D3(BJ)": 13.2}, {"member": "catecholate, as C₆H₄O₂²⁻", "note": "[Y(H₂O)₈]³⁺ + C₆H₄O₂²⁻ ⇌ [Y(C₆H₄O₂)(H₂O)₇]⁺ + H₂O.", "ωB97M-V": 23.9, "PBE0-D3(BJ)": 23.3, "r²SCAN-D4": 24.1, "LC-ωPBE-D3(BJ)": 23.2}, {"member": "malonate, as C₃H₂O₄²⁻", "note": "[Y(H₂O)₈]³⁺ + C₃H₂O₄²⁻ ⇌ [Y(C₃H₂O₄)(H₂O)₅]⁺ + 3 H₂O.", "ωB97M-V": 14.6, "PBE0-D3(BJ)": 16.0, "r²SCAN-D4": 14.6, "LC-ωPBE-D3(BJ)": 15.9, "CCSD(T)": 17.3}, {"member": "oxalate, as C₂O₄²⁻", "note": "[Y(H₂O)₈]³⁺ + C₂O₄²⁻ ⇌ [Y(C₂O₄)(H₂O)₇]⁺ + H₂O.", "ωB97M-V": 12.8, "PBE0-D3(BJ)": 11.4, "r²SCAN-D4": 12.9, "LC-ωPBE-D3(BJ)": 11.4}, {"member": "phosphate, as HPO₄²⁻", "note": "[Y(H₂O)₈]³⁺ + HPO₄²⁻ ⇌ [Y(HPO₄)(H₂O)₈]⁺.", "ωB97M-V": 12.7, "PBE0-D3(BJ)": 12.6, "r²SCAN-D4": 14.3, "LC-ωPBE-D3(BJ)": 11.6}, {"member": "sulfate, as SO₄²⁻", "note": "[Y(H₂O)₈]³⁺ + SO₄²⁻ ⇌ [Y(SO₄)(H₂O)₇]⁺ + H₂O.", "ωB97M-V": 11.5, "PBE0-D3(BJ)": 12.5, "r²SCAN-D4": 12.9, "LC-ωPBE-D3(BJ)": 11.6, "CCSD(T)": 12.5}], "agreement": {"margin": 0.5, "all methods": {"on_each_member's_sign": {"agree": 7, "disagree": 0}, "on_each_pair's_order": {"agree": 13, "disagree": 5, "too_close_to_tell": 3}}, "PBE0-D3(BJ) against ωB97M-V": {"on_each_member's_sign": {"agree": 7, "disagree": 0}, "on_each_pair's_order": {"agree": 14, "disagree": 1, "too_close_to_tell": 6}, "mean_difference": 0.0857, "mean_absolute_difference_as_percent_of_the_mean_size": 4.9, "mean_absolute_difference_in_changes_between_members_as_percent_of_their_mean_size": 27.7}, "r²SCAN-D4 against ωB97M-V": {"on_each_member's_sign": {"agree": 7, "disagree": 0}, "on_each_pair's_order": {"agree": 14, "disagree": 1, "too_close_to_tell": 6}, "mean_difference": 0.4, "mean_absolute_difference_as_percent_of_the_mean_size": 4.3, "mean_absolute_difference_in_changes_between_members_as_percent_of_their_mean_size": 23.3}, "LC-ωPBE-D3(BJ) against ωB97M-V": {"on_each_member's_sign": {"agree": 7, "disagree": 0}, "on_each_pair's_order": {"agree": 15, "disagree": 0, "too_close_to_tell": 6}, "mean_difference": -0.171, "mean_absolute_difference_as_percent_of_the_mean_size": 5.0, "mean_absolute_difference_in_changes_between_members_as_percent_of_their_mean_size": 28.1}, "CCSD(T) against ωB97M-V": {"on_each_member's_sign": {"agree": 2, "disagree": 0}, "on_each_pair's_order": {"agree": 1, "disagree": 0}, "mean_difference": 1.85, "mean_absolute_difference_as_percent_of_the_mean_size": 14.2, "mean_absolute_difference_in_changes_between_members_as_percent_of_their_mean_size": 54.8}}}, {"quantity": "the product's shortest bond from the centre to that ligand, in Å", "methods_and_checks": ["B3LYP-D4 in C-PCM water, with no outer waters. Each species' form was chosen by ωB97M-V, allowing for outer waters, and so needn't be its lowest without them, or in another method."], "members": [{"member": "1-hydroxyethane-1,1-diphosphonate, as C₂H₆O₇P₂²⁻", "note": "In [Y(C₂H₆O₇P₂)(H₂O)₇]⁺.", "B3LYP-D4": 2.302}, {"member": "L-tartrate, as C₄H₄O₆²⁻", "note": "In [Y(C₄H₄O₆)(H₂O)₅]⁺.", "B3LYP-D4": 2.299}, {"member": "catecholate, as C₆H₄O₂²⁻", "note": "In [Y(C₆H₄O₂)(H₂O)₇]⁺.", "B3LYP-D4": 2.292}, {"member": "malonate, as C₃H₂O₄²⁻", "note": "In [Y(C₃H₂O₄)(H₂O)₅]⁺.", "B3LYP-D4": 2.247}, {"member": "oxalate, as C₂O₄²⁻", "note": "In [Y(C₂O₄)(H₂O)₇]⁺.", "B3LYP-D4": 2.332}, {"member": "phosphate, as HPO₄²⁻", "note": "In [Y(HPO₄)(H₂O)₈]⁺.", "B3LYP-D4": 2.269}, {"member": "sulfate, as SO₄²⁻", "note": "In [Y(SO₄)(H₂O)₇]⁺.", "B3LYP-D4": 2.291}]}]}